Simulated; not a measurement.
{"title": "SOCl₂ breaking its S–Cl bond, on bare wurtzite ZnO(10-10)", "sort": "an etchant's dissociation", "process": "chemical etching, by neutral molecules or atoms in a vacuum, with no ions, light or solvent", "equation": "the surface + SOCl₂(g) → Cl (on 2 Zn) + SOCl (on 1 O and 1 Zn), with the surface's Zn113–O122 formed, and Zn113–O121 parted", "notation": "A star marks an atom that is bound to the rest of the solid, a dot a dangling bond, and (g) one molecule or atom in the gas.", "surface": "bare wurtzite ZnO(10-10).", "molecules": ["SOCl₂, thionyl chloride"], "series": [{"series": "A molecule breaks one of its bonds on a bare surface (the surface: bare wurtzite ZnO(10-10))", "what_changes": "the etchant", "here": "SOCl₂"}, {"series": "A molecule breaks one of its bonds on a bare surface (the etchant: SOCl₂)", "what_changes": "the surface and its site", "here": "bare wurtzite ZnO(10-10)"}], "method": {"slab": "The slab was cut from the bulk crystal, with 4 bilayers, of which the lowest 2 are held. Its back is bare and relaxed. For this record DFT relaxed all but the 64 held atoms of the slab's 128 (Zn₆₄O₆₄), in a periodic cell of 12.90 by 10.39 Å at 90° (1.34 nm²) that is 27.5 Å high. The cell's sides and the held atoms' places were set beforehand, with our DFT code, another plane-wave PAW code.", "dft": "Plane-wave PAW DFT in VASP 6.6.1, with a cutoff of 500 eV, the Γ point alone, Gaussian smearing of 0.01 eV and a dipole correction. Each gas is one molecule in a box, at the same cutoff. The PAW datasets are VASP's Cl_h, O_GW_new, S_h and Zn_GW, whose projectors are applied in real space on slabs. Structures were converged on r²SCAN+rVV10's own forces, to 0.03 eV/Å unless a doubt says otherwise, by our optimiser, in which a learned potential only chooses the next point. Each energy is then a single point from a fresh start, with its total moment held at a whole number. Where a closed shell on a slab had orbitals that polarise easily, or a narrow gap, a start with opposed moments was tried too, and a triplet if that won, if the gap was narrow or, in r²SCAN+rVV10, if one atom had filled and empty levels close together. A molecule with a small gap was tried at other total moments. Other methods began from r²SCAN+rVV10's moments, and on a slab kept an open shell's total. The lowest state is given, and that search can miss a lower one. The values in HSE06-D3(BJ), rev-vdW-DF2 and RPBE are such single points on r²SCAN+rVV10's structures, and not those methods' own minima or saddles. RPBE has no dispersion term, so can put a state that dispersion binds, as it does a large adsorbed molecule, far too high. Short launches in RPBE start each run, seed its spins, and print the charges of r²SCAN+rVV10's orbitals, which they then hold still. Their energies and forces, of which VASP can warn, aren't used. HSE06's exact exchange is on VASP's coarser grid (PRECFOCK = Fast), which by an estimate puts about 1% of such cases off by 0.02 to 0.05 eV, or over 10% of a small value.", "search": "Paths were searched with the potential PET-MAD (PET-MAD-S 1.6, learned from r²SCAN without spin), with D3(BJ) added. From 3 choices of reacting atoms it relaxed 112 poses with the bonds half made, tried to climb from 20 of them to saddles, and drove the bonds from 10 other starts, and found 9 paths, repeats included. 3 of the lowest paths were then tried in DFT. The record gives one that runs downhill from the gas if there is one, and otherwise the lowest, preferring those without side reactions. A lower path, or another reaction altogether, may exist. Any barrier between the gas and the path's start wasn't searched for in DFT. Beside those counts, a second search from 40 new starts, with another learned potential, offered DFT no further path. The lowest product was sought from poses of the whole gas, and then by 198 relaxations in another learned potential, with the fragments set down at random sites or as in like cases' products. DFT relaxed 4 of the forms that those searches gave. The times that are listed leave out those searches' runs on the potentials.", "zero_point_terms": "They are harmonic, from the vibrations of 10 atoms at and around the reacting bonds, with all the others held. DFT's are from central differences of 0.03 Å, which soften the turning of an X–H, so that a free H₂'s or HF's reads up to about 200i cm⁻¹. "}, "known_errors": ["This sort of step hasn't been checked against measurements. Where 17 saddles from the same search were set against experiments, mostly for small molecules on silicon and metals, r²SCAN+rVV10's energy from the gas was off by 0.38 eV on average (70% of their mean size), and too low in 16. These checks, and any counts of repeated searches, are from calculations in our DFT code, another code. The quickest 26 of 28 steps that were searched afresh in both codes had the same sort of outcome, though in one a search found only a part of the path. Their r²SCAN+rVV10 barriers and other energies differed by a mean 0.018 eV (under 2%), and by at most 0.05 eV but for two reaction energies (0.13 and 0.28 eV), whose searches probably found different products. The other 2 weren't compared.", "In a random 44 steps with a whole barrier, a harder search from another seed moved that by a mean 0.04 eV (3%), and lowered no highest saddle by over 0.05 eV, but in two it found only a barrier 0.3 or 0.5 eV (5 or 48%) higher. Of eight with a partial or stray path, it lowered one by 1.05 eV (75% of those barriers' mean). Of 11 with no barrier, it gave a saddle in one. ", "Energies are electronic ones, extrapolated to no smearing, with no zero-point, thermal or entropy terms and no spin–orbit coupling. They hold for this slab and coverage, and the slab's size wasn't varied for this case."], "reacting_bonds": {"mechanism_searched": "One S–Cl bond parts. The halves were drawn towards open atoms of the surface, but are free to end anywhere, or to part further.", "site_and_mechanism": "with Cl drawn to Zn and S to O", "bonds_to_break": ["Cl131–S129"], "pairs_that_the_search_drew_together": ["Zn113–Cl131", "O121–S129"]}, "outcome": "No barrier was found along this path. DFT followed it downhill to the reacted state. It starts 0.37 eV below the reactants apart, with the gas's nearest atom 3.3 Å from one of the surface's. The gas can also stay whole, as the adsorbed complex, and the barrier from that is unknown. DFT also met a lower product, in which another of the gas's bonds is stretched by over a fifth, for a reaction energy of -3.24 eV in r²SCAN+rVV10. Off the path, one of the potential's adsorbed complexes fell in DFT to 2 Cl (each on 2 Zn) + SO (on 2 O and 1 Zn), for a lower reaction energy, of -3.44 eV in r²SCAN+rVV10, which includes any change in the surface's own bonds. ", "values": [{"quantity": "barrier from the path's start to its end", "definition": "No saddle was found, in r²SCAN+rVV10. The other methods didn't test that.", "eV": {"r²SCAN+rVV10": 0.0}}, {"quantity": "adsorption energy", "definition": "The energy of the adsorbed complex less that of the reactants apart. It's negative where the gas binds, before it reacts. Only places near the reacting sites were searched.", "eV": {"r²SCAN+rVV10": -0.84, "HSE06-D3(BJ)": -0.77, "rev-vdW-DF2": -0.65, "RPBE": 0.14}, "agreement": "The slab's 3 methods with dispersion agree on the sign, and span 0.19 eV, or 23% of r²SCAN+rVV10's value. RPBE, without dispersion, has the opposite sign to r²SCAN+rVV10.", "zero_point_term_to_add_eV": {"r²SCAN+rVV10": 0.02}}, {"quantity": "reaction energy", "definition": "The energy of the path's end less that of the reactants apart. It's negative where the step releases energy. The product is the minimum in which this path ends, and may not be the lowest.", "eV": {"r²SCAN+rVV10": -3.02, "HSE06-D3(BJ)": -3.19, "rev-vdW-DF2": -2.58, "RPBE": -1.79}, "agreement": "The slab's 3 methods with dispersion agree on the sign, and span 0.61 eV, or 20% of r²SCAN+rVV10's value. RPBE, without dispersion, has the same sign as r²SCAN+rVV10.", "zero_point_term_to_add_eV": {"r²SCAN+rVV10": 0.03}}], "notes": ["A separate search over sites and conformers found no product of this equation alone that lies more than 0.05 eV below this path's."], "states": {"about": "All of these are r²SCAN+rVV10's, unless a key names another method. An atom's number is its place in the cell, and a bonded neighbour is any atom within about 1.3 times the sum of the covalent radii, which at a saddle can be a mere contact. Energies count from the surface before the step, with any arriving gas far away. A slab's gap and edges are those of the whole thin slab at its k-points, surface states and underside included, so they aren't the material's own. Where a molecule has no bound empty level, its LUMO is a state of its box. The dipole is the whole cell's, and is positive where its positive end is on top. Bader's charges are from VASP's smooth valence density, in basins that critic2 found, and in tests lay up to 0.23 e from those of our DFT code (about 6% of Si's, and 10% of H's). ", "in_order": [{"state": "the surface before the step", "is": "a minimum", "bonded_neighbours_Å": {"Zn113": "O121 1.84, O107 1.91, O105 1.91", "O121": "Zn113 1.84, Zn97 1.91, Zn99 1.91"}, "bader_charges_e": {"Zn113": 1.22, "O121": -1.22}, "gap_eV": {"r²SCAN+rVV10": 1.23, "HSE06-D3(BJ)": 2.51}, "band_edges_from_the_vacuum_eV": {"r²SCAN+rVV10": {"highest_filled": -5.91, "lowest_empty": -4.68}, "HSE06-D3(BJ)": {"highest_filled": -6.72, "lowest_empty": -4.22}}, "dipole_e_Å": -0.02}, {"state": "the arriving gas", "is": "a molecule of SOCl₂", "lengths_Å": {"Cl131–S129": 2.09}, "bonded_neighbours_Å": {"S129": "O130 1.43, Cl132 2.09, Cl131 2.09", "Cl131": "S129 2.09"}, "bader_charges_e": {"S129": 1.7, "Cl131": -0.27}, "homo_lumo_gap_eV": {"r²SCAN+rVV10": 4.42, "HSE06-D3(BJ)": 5.37}}, {"state": "the adsorbed complex", "is": "a minimum off the path, the lowest that was found with the gas whole, which may lie at another site", "energy_eV": -0.84, "lengths_Å": {"Cl131–S129": 2.17, "Cl131–Zn113": 2.58, "O130–Zn119": 2.27}, "bonded_neighbours_Å": {"Zn113": "O121 1.87, O107 1.92, O105 1.93, Cl131 2.58", "Zn119": "O127 1.88, O111 1.91, O105 1.93, O130 2.27", "S129": "O130 1.45, Cl132 2.06, Cl131 2.17", "O130": "S129 1.45, Zn119 2.27", "Cl131": "S129 2.17, Zn113 2.58"}, "bader_charges_e": {"Zn113": 1.23, "Zn119": 1.26, "S129": 1.7, "O130": -1.18, "Cl131": -0.28, "sum over the atoms from the gas": 0.02}, "gap_eV": {"r²SCAN+rVV10": 1.25, "HSE06-D3(BJ)": 2.48}, "dipole_e_Å": 0.34, "other_bonds_since_the_reactants": "Zn119–O130 formed"}, {"state": "the path's start", "is": "no minimum, but the point from which DFT's free relaxation began, as the potential's search placed it", "energy_eV": -0.37, "lengths_Å": {"Cl131–S129": 2.1, "Zn113–Cl131": 3.93, "O121–S129": 3.3}}, {"state": "the path's end", "is": "a minimum", "energy_eV": -3.02, "lengths_Å": {"Cl131–S129": 3.44, "Zn113–Cl131": 2.25, "O121–S129": 1.55}, "bonded_neighbours_Å": {"Zn113": "O105 1.95, O107 1.98, O122 2.15, Cl131 2.25", "O121": "S129 1.55, Zn97 2.09, Zn99 2.13", "S129": "O130 1.49, O121 1.55, Cl132 2.12", "Cl131": "Zn113 2.25, Zn115 2.47"}, "bader_charges_e": {"Zn113": 1.26, "O121": -1.28, "S129": 2.12, "Cl131": -0.59, "sum over the atoms from the gas": -0.05}, "gap_eV": {"r²SCAN+rVV10": 1.28, "HSE06-D3(BJ)": 2.57}, "dipole_e_Å": -0.26, "other_bonds_since_the_reactants": "Zn113–O122, Zn114–O130 and Zn115–Cl131 formed, and Zn113–O121 parted"}]}, "structures": {"about": "Positions in Å of the reacting groups and the atoms that hold them, with the vacuum along +z. The minima and saddles are r²SCAN+rVV10's. The slab is periodic in its plane, so two bonded atoms may be printed a cell apart.", "the path's start": "Zn97 0.03 5.18 14.54; Zn99 3.23 5.18 14.52; O105 0.02 1.96 14.38; O107 3.22 1.96 14.38; Zn113 1.62 2.78 15.04; Zn114 1.62 -2.43 15.03; Zn115 4.85 2.77 14.99; O121 1.64 4.59 15.42; O122 1.62 -0.61 15.35; S129 2.19 5.17 18.62; O130 1.29 6.27 18.44; Cl131 1.05 3.43 18.87; Cl132 2.92 5.30 20.59", "the path's end": "Zn97 -0.08 5.27 14.45; Zn99 3.36 5.22 14.33; O105 0.09 1.95 14.50; O107 3.24 1.89 14.24; Zn113 1.74 1.69 15.51; Zn114 1.64 -2.35 15.27; Zn115 4.65 2.67 15.35; O121 1.65 4.83 15.54; O122 1.64 -0.44 15.23; S129 1.94 5.38 16.96; O130 1.76 6.85 16.93; Cl131 3.13 2.16 17.22; Cl132 0.21 4.68 17.96"}, "run_times": ["search for the step's paths with the learned potential PET-MAD and D3(BJ) (132 atoms): 1,223 s on 16 vCPUs (Intel Xeon).", "starts for a second search with the learned potential PET-MAD and D3(BJ) (132 atoms): 349 s on 8 vCPUs (AMD EPYC).", "searches for saddles and their ends with a learned potential, and not DFT (132 atoms): 24 s on one shared H100.", "r²SCAN+rVV10 relaxation in VASP, with the learned potential PET-MAD choosing the steps, 8 runs (128 to 132 atoms): 753 to 8,388 s each on 32 vCPUs (AMD EPYC, Intel Xeon).", "r²SCAN+rVV10 single point in VASP, after a rough start in RPBE, 10 runs (128 to 132 atoms): 571 to 822 s each on 32 vCPUs (AMD EPYC, Intel Xeon).", "r²SCAN+rVV10 relaxation of a molecule in VASP, with the learned potential PET-MAD choosing the steps (4 atoms): 264 s on 8 vCPUs (Intel Xeon).", "r²SCAN+rVV10 single point of a molecule in VASP, after a rough start in RPBE (4 atoms): 111 s on 8 vCPUs (AMD EPYC).", "r²SCAN+rVV10 search for saddles and their ends in VASP, with the learned potential PET-MAD choosing the steps (132 atoms): 49,266 s on 32 vCPUs (AMD EPYC).", "rev-vdW-DF2 single point of a molecule in VASP, after a rough start in RPBE (4 atoms): 52 s on 8 vCPUs (AMD EPYC).", "RPBE single point of a molecule in VASP, after a rough start in RPBE (4 atoms): 28 s on 8 vCPUs (AMD EPYC).", "HSE06-D3(BJ) single point of a molecule in VASP, after a rough start in RPBE (4 atoms): 40 s on 8 vCPUs (AMD EPYC).", "rev-vdW-DF2 single point in VASP, after a rough start in RPBE, 3 runs (128 to 132 atoms): 995 to 1,280 s each on 16 vCPUs (AMD EPYC, Intel Xeon).", "RPBE single point in VASP, after a rough start in RPBE, 3 runs (128 to 132 atoms): 574 to 1,017 s each on 16 vCPUs (AMD EPYC, Intel Xeon).", "HSE06-D3(BJ) single point in VASP, after a rough start in RPBE, 3 runs (128 to 132 atoms): 1,661 to 2,315 s each on 32 vCPUs (AMD EPYC, Intel Xeon).", "r²SCAN+rVV10 force constants by finite differences in VASP, 3 runs (128 to 132 atoms): 12,531 to 21,847 s each on 32 vCPUs (AMD EPYC).", "r²SCAN+rVV10 force constants by finite differences in VASP (4 atoms): 886 s on 8 vCPUs (AMD EPYC)."]}